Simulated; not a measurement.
{"film": "amorphous Si₃N₄", "guest": "La", "charge": "+1", "method": "Plane-wave PAW DFT in our DFT code, at Γ, in fixed periodic cells with one added atom of the guest. Many starts were proposed by a learned potential, and r²SCAN found every structure here, with a cutoff of 330 eV, coarse grids and a held total spin. Energies are single points at those structures, with a free spin and the program's search for lower electronic states, in r²SCAN, r²SCAN+rVV10 and PBEsol at 570 eV, and in HSE06 and DD-PBE0 at 510 eV. (The cutoffs are smooth, and the program's warnings quote their upper ends, 10% higher.) Another method may prefer another site, spin or path than r²SCAN's. DD-PBE0 is PBE0 with 1/ε∞ of exact exchange, here 0.24. A full shell with a wide gap was tested for a magnetic state only in r²SCAN. There is no spin–orbit coupling, and no thermal or zero-point term. A cell's highest filled and lowest empty Kohn–Sham levels are given where they lie at the guest, shifted for its images, which can put them outside the gap.", "cells": "The film is modelled by 6 periodic cells, with no surface, which were chosen from 32 for a low energy, a wide gap and few dangling bonds. First learned NEP potentials quenched them from the melt at a median rate of about 20 K/ps and a chosen density, with springs against gas molecules, and the learned PET-MAD-S 1.6 annealed those. r²SCAN, in an earlier build of our DFT code, then aged each by keeping whichever of over 100 local disturbances lowered it, and r²SCAN+rVV10 relaxed it to zero stress. This record uses 4 of them.", "check_against_measurements": "This film and charge haven't been checked. In the method's main check, which it missed, singly charged ions' barriers in SiO₂ and As₂Se₃ were about a quarter too low. Six looser comparisons were from 56% too low to 31% too high, and four disputed or doubtful measurements were missed by factors of 2 to 9.", "known_errors": "Cells' barriers scatter by a median 21% of their mean. A missed chain leaves a barrier too high, and a missed site too low. Searched twice as hard from another seed, 11 barriers under 2.8 eV moved by a mean of 7% (37% at worst). Higher ones are usually too high: 11 moved by a mean of 12% (39% at worst), mostly downwards. The RPA, at r²SCAN's structures, differed from 113 full shells' barriers by a mean of 4%, and VASP's r²SCAN from 14 barriers by 1%. In cells four times as large, 9 barriers at charge +1 moved by a mean of 1.4%, and 3 other saddles weren't found again. Real films have rarer and deeper traps, and other defects, than a few small cells do.", "film_alone": {"atoms_in_a_cell": {"N": 64, "Si": 48}, "density_g_per_cm3": 3.08, "r²SCAN_permittivity_at_Γ_as_a_median_of_three_cells": {"static": 8.44, "optical": 4.11}, "gap_at_Γ_eV": {"r²SCAN": 3.44, "r²SCAN+rVV10": 3.4, "PBEsol": 2.91, "HSE06": 4.31, "DD-PBE0": 4.98}, "flaws_summed_over_these_cells": {"N with 4 bonds": 14, "N with 2 bonds": 8, "Si with 5 bonds": 6}}, "definitions": "A cell's barrier is the highest top on the lowest chain of hops found that takes the guest from its lowest site to a site at least 10 Å away, and counts from the lowest site. The search, in r²SCAN, pulled the guest from the low sites in many directions, ran elastic bands between some of them, converged the saddles that mattered, and relaxed to both sides of each. The other methods were run only at the first site and r²SCAN's one or two highest tops, so they can miss their own highest. It's that atom's own barrier, with no field and no other defect. The charge is the whole cell's, and the barrier has no correction for its images. The film's strain energy is that of its atoms as they stand, with the guest taken away, over the untouched film. Its lasting change compares the last site with the first, each emptied and relaxed. Two of the film's atoms count as bonded up to 0.33 Å over their covalent radii's sum, unless both are Si, Ge, B or P and they share two or more N, O or C neighbours. A bond is listed as broken or made only if their distance also changes by over 0.5 Å, and a metal's contacts with metals, Si or Ge aren't listed.", "this_charge's_mean_energy_over_the_stablest_at_mid-gap_eV": {"r²SCAN": 0.0, "HSE06": 0.0}, "mean_barrier_eV": {"r²SCAN": 6.39, "r²SCAN+rVV10": 6.39, "PBEsol": 5.84, "HSE06": 6.38, "DD-PBE0": 6.38}, "methods_spread_percent_of_r²SCAN's": 9, "methods_agree_on_the_cells'_order": true, "rates": {"about": "log₁₀ of the rate a second of such a move, from each method's mean barrier, with an assumed prefactor of 10¹³ a second, no field, and the film and the charge unchanged. An error of 0.2 eV is 1.5 powers of ten at 400 °C.", "100 °C": {"r²SCAN": -73.3, "r²SCAN+rVV10": -73.3, "PBEsol": -65.9, "HSE06": -73.2, "DD-PBE0": -73.2, "r²SCAN's_slowest_and_fastest_cells": [-101.9, -53.6]}, "400 °C": {"r²SCAN": -34.8, "r²SCAN+rVV10": -34.8, "PBEsol": -30.7, "HSE06": -34.8, "DD-PBE0": -34.8, "r²SCAN's_slowest_and_fastest_cells": [-50.7, -23.9]}}, "by_cell": {"cell 1": {"search": "9 paths that a learned potential proposed, 1011 pulls (347 of them drawing together atoms of the film that had lost a bond) and 19 bands met 220 sites and 91 converged saddles, in 31,526 force calls, of which the last 7,545 gained little or nothing.", "barrier_eV": {"r²SCAN": 4.93, "r²SCAN+rVV10": 5.0, "PBEsol": 4.31, "HSE06": 4.74, "DD-PBE0": 4.76}, "r²SCAN": {"lowest_site": {"film's_bonds_changed": {"broken": {"Si–N": 4}, "made": {"Si–N": 3}}, "neighbours_Å": "N 2.50, N 2.59, N 2.66, N 2.70, N 2.86, N 3.01, N 3.05, N 3.13, N 3.22, N 3.33", "guest's_Bader_charge_e": 2.06, "cell's_moment_μB": 0, "lowest_empty_level": {"over_the_film's_valence_edge_eV": 2.41, "share_on_the_guest": 0.86}, "film's_strain_energy_eV": 4.75, "atoms_within_3.6_Å_of_the_guest_xyz": "N -1.01 1.64 -1.60; N 1.25 1.83 1.34; N -1.22 2.25 0.74; N 2.08 1.26 -1.18; N 1.30 -0.56 2.49; N -1.09 -2.55 -1.19; N 0.30 -2.73 1.32; N -2.98 -0.55 -0.78; Si -0.33 2.28 2.12; Si -2.52 0.85 -1.70; N 2.69 -1.73 0.36; Si 1.87 2.65 -0.06; N 0.29 0.29 -3.25; Si -0.88 3.10 -0.68; N -2.33 -1.92 1.39; Si 1.82 -2.11 1.86; Si -2.58 -2.20 -0.31; Si 2.20 0.94 2.48; N -0.81 1.03 3.27; Si 1.85 0.87 -2.91; Si 0.02 -3.56 -0.18"}, "highest_top": {"distance_from_the_lowest_site_Å": 8.4, "film's_bonds_changed_since_then": {"broken": {"Si–N": 4}, "made": {"Si–N": 3, "Si–Si": 1}}, "neighbours_Å": "N 2.28, N 2.29, N 2.31, N 2.58, N 2.73, N 2.93", "guest's_Bader_charge_e": 1.92, "cell's_moment_μB": 0, "film's_strain_energy_eV": 8.71, "atoms_within_3.6_Å_of_the_guest_xyz": "N 0.05 -0.33 -2.25; N -0.83 2.04 0.64; N -1.02 -1.59 1.34; N 2.50 -0.59 -0.24; N -1.97 -1.55 -1.09; Si -1.03 -2.63 -0.01; Si 2.53 0.92 -1.14; N 1.64 2.35 -0.60; Si -2.18 1.51 1.35; N 0.60 -3.00 -0.45; Si 2.09 -2.28 0.18; Si 0.58 3.00 0.66; Si -1.44 -1.01 -2.67; N -3.24 0.57 0.44; Si -3.40 -1.09 -0.23"}, "hops": [{"top_eV": 3.61, "neighbours_at_the_top_Å": "N 2.20, N 2.28, N 2.35, Si 2.88, N 3.01, N 3.30", "next_site_eV": 1.55, "neighbours_there_Å": "N 2.31, N 2.39, N 2.41, N 2.51, N 2.63, N 2.83, N 3.38", "guest_moves_Å": 4.6, "film's_largest_move_Å": 2.8, "lesser_sites_passed": 3}, {"top_eV": 4.32, "neighbours_at_the_top_Å": "N 2.21, N 2.40, N 2.54, N 2.83, N 2.83, N 2.89, N 3.01, Si 3.03, N 3.05, N 3.06, N 3.10, Si 3.12", "next_site_eV": 1.5, "neighbours_there_Å": "N 2.26, N 2.32, N 2.40, N 2.59, N 2.89, N 3.19, N 3.27, N 3.29", "guest_moves_Å": 2.2, "film's_largest_move_Å": 3.7, "lesser_sites_passed": 4}, {"top_eV": 2.4, "neighbours_at_the_top_Å": "N 2.27, N 2.42, N 2.43, N 2.61, N 2.82, N 2.84, N 2.94, N 2.94", "next_site_eV": 1.61, "neighbours_there_Å": "N 2.35, N 2.44, N 2.46, N 2.56, N 2.76, N 2.85, N 2.91, N 2.97, N 3.08", "guest_moves_Å": 1.8, "film's_largest_move_Å": 1.1, "lesser_sites_passed": 1}, {"top_eV": 2.61, "neighbours_at_the_top_Å": "N 2.37, N 2.44, N 2.46, N 2.61, N 2.73, N 2.85, N 2.94, N 3.02, N 3.02", "next_site_eV": 2.08, "neighbours_there_Å": "N 2.35, N 2.44, N 2.48, N 2.64, N 2.74, N 2.87, N 2.89, N 3.02, N 3.02", "guest_moves_Å": 0.1, "film's_largest_move_Å": 1.0}, {"top_eV": 4.93, "neighbours_at_the_top_Å": "N 2.28, N 2.29, N 2.31, N 2.58, N 2.73, N 2.93", "next_site_eV": 1.77, "neighbours_there_Å": "N 2.31, N 2.36, N 2.59, N 2.73, N 2.81, N 2.82, N 3.03, N 3.09, N 3.27, N 3.33", "guest_moves_Å": 4.1, "film's_largest_move_Å": 0.4, "lesser_sites_passed": 4}, {"top_eV": 2.94, "neighbours_at_the_top_Å": "N 2.29, N 2.58, N 2.58, N 2.65, N 2.65, N 2.94, N 3.00, N 3.01", "next_site_eV": 2.59, "neighbours_there_Å": "N 2.29, N 2.59, N 2.59, N 2.65, N 2.66, N 2.80, N 2.85, N 3.22", "guest_moves_Å": 0.6, "film's_largest_move_Å": 0.8}], "film's_bonds_changed_at_the_end": {"broken": {"Si–N": 1}, "made": {"Si–N": 2}}, "lasting_change_in_the_film_eV": 0.0}}, "cell 2": {"search": "11 paths that a learned potential proposed, 507 pulls (197 of them drawing together atoms of the film that had lost a bond) and 26 bands met 206 sites and 59 converged saddles, in 21,595 force calls, of which the last 7,217 gained little or nothing.", "barrier_eV": {"r²SCAN": 6.69, "r²SCAN+rVV10": 6.56, "PBEsol": 5.66, "HSE06": 6.91, "DD-PBE0": 6.89}, "r²SCAN": {"lowest_site": {"film's_bonds_changed": {"broken": {"Si–N": 8}, "made": {"Si–N": 7, "Si–Si": 1}}, "neighbours_Å": "N 2.41, N 2.45, N 2.59, N 2.65, N 2.65, N 2.98, N 3.29", "guest's_Bader_charge_e": 2.13, "cell's_moment_μB": 0, "film's_strain_energy_eV": 8.35, "atoms_within_3.6_Å_of_the_guest_xyz": "N 0.34 -1.32 -1.99; N -1.36 -0.85 1.85; N -1.62 2.02 0.12; N 2.62 -0.27 -0.21; N 0.61 1.07 2.35; N 1.39 2.27 -1.35; Si -0.91 0.39 2.92; Si 2.77 1.07 -1.21; N -3.29 -0.19 -0.14; Si 0.99 -0.35 -3.20; Si -3.05 -0.68 1.53; Si 0.61 -2.94 -1.81; N 2.00 -1.62 2.40"}, "highest_top": {"distance_from_the_lowest_site_Å": 2.9, "film's_bonds_changed_since_then": {"broken": {"Si–N": 6, "Si–Si": 1}, "made": {"Si–N": 5, "Si–Si": 1}}, "neighbours_Å": "N 2.24, N 2.37, N 2.47, N 2.54, N 2.63, N 2.69, N 2.99, N 3.00", "cell's_moment_μB": 0, "lowest_empty_level": {"over_the_film's_valence_edge_eV": 2.86, "share_on_the_guest": 0.14}, "film's_strain_energy_eV": 9.7, "atoms_within_3.6_Å_of_the_guest_xyz": "N 1.37 -1.70 0.50; N -0.30 0.83 2.20; N 1.74 -0.10 -1.75; N -1.44 -1.31 1.64; N -1.10 -1.10 -2.12; N -0.59 2.52 -0.71; Si 0.14 -1.46 2.49; Si -1.95 0.29 2.15; Si 2.30 -1.62 -0.90; N -2.68 1.09 0.73; Si 0.47 -0.22 -2.96; N 2.74 1.00 0.71; Si -2.26 1.96 -0.74; Si 2.80 1.13 -1.06; Si 0.53 2.70 -2.13; N -2.31 1.35 -2.32; Si -1.30 -2.89 -1.71; N -1.37 -3.33 -0.07"}, "hops": [{"top_eV": 6.69, "neighbours_at_the_top_Å": "N 2.24, N 2.37, N 2.47, N 2.54, N 2.63, N 2.69, N 2.99, N 3.00", "next_site_eV": 1.77, "neighbours_there_Å": "N 2.26, N 2.39, N 2.47, N 2.47, N 2.66, N 2.79, N 2.89, N 3.02", "guest_moves_Å": 2.8, "film's_largest_move_Å": 2.9, "lesser_sites_passed": 8}, {"top_eV": 5.61, "top_is": "the highest point of a pull or a band, as no saddle converged", "neighbours_at_the_top_Å": "N 2.21, N 2.29, N 2.48, N 2.56, N 2.59, Si 2.77, N 2.87, N 2.90, N 3.19", "next_site_eV": 0.6, "neighbours_there_Å": "N 2.24, N 2.33, N 2.45, N 2.63, N 2.80, N 2.95", "guest_moves_Å": 1.3, "film's_largest_move_Å": 2.0}, {"top_eV": 5.13, "neighbours_at_the_top_Å": "N 2.19, N 2.44, N 2.48, N 2.51, N 2.76, N 2.79, N 3.04", "next_site_eV": 3.24, "neighbours_there_Å": "N 2.23, N 2.34, N 2.51, N 2.60, N 2.60, N 2.73, N 2.96, N 3.06, N 3.14, N 3.25", "guest_moves_Å": 3.1, "film's_largest_move_Å": 3.2, "lesser_sites_passed": 3}, {"top_eV": 6.14, "neighbours_at_the_top_Å": "N 2.26, N 2.33, N 2.41, N 2.65, N 2.71, N 2.75, N 2.97, N 3.13, N 3.16", "next_site_eV": 2.33, "neighbours_there_Å": "N 2.23, N 2.50, N 2.65, N 2.69, N 2.71, N 2.83, N 2.85, N 2.94", "guest_moves_Å": 2.4, "film's_largest_move_Å": 2.3, "lesser_sites_passed": 8}, {"top_eV": 5.84, "neighbours_at_the_top_Å": "N 2.29, N 2.34, N 2.39, N 2.75, N 2.85, N 2.93, N 3.27", "next_site_eV": 1.83, "neighbours_there_Å": "N 2.35, N 2.39, N 2.50, N 2.63, N 2.63, N 2.65, N 2.70, N 2.77, N 2.90", "guest_moves_Å": 3.8, "film's_largest_move_Å": 2.6, "lesser_sites_passed": 5}, {"top_eV": 5.51, "neighbours_at_the_top_Å": "N 2.25, N 2.31, N 2.39, N 2.43, N 2.59, N 2.72, N 2.85", "next_site_eV": 5.36, "neighbours_there_Å": "N 2.23, N 2.35, N 2.43, N 2.45, N 2.60, N 2.82, N 2.97, N 2.98", "guest_moves_Å": 3.0, "film's_largest_move_Å": 1.2, "lesser_sites_passed": 3}], "film's_bonds_changed_at_the_end": {"broken": {"Si–N": 8, "Si–Si": 1}, "made": {"Si–N": 8, "Si–Si": 1}}, "lasting_change_in_the_film_eV": -6.64}}, "cell 3": {"search": "11 paths that a learned potential proposed, 629 pulls (139 of them drawing together atoms of the film that had lost a bond) and 21 bands met 156 sites and 49 converged saddles, in 18,470 force calls, of which the last 7,543 gained little or nothing.", "barrier_eV": {"r²SCAN+rVV10": 8.52, "PBEsol": 7.91, "HSE06": 8.39, "DD-PBE0": 8.41}, "r²SCAN": {"lowest_site": {"film's_bonds_changed": {"broken": {"Si–N": 1}, "made": {"Si–Si": 1}}, "neighbours_Å": "N 2.47, N 2.48, N 2.69, N 2.73, N 2.75, N 2.77, N 3.04, N 3.04, Si 3.19, N 3.26", "guest's_Bader_charge_e": 2.04, "cell's_moment_μB": 0, "lowest_empty_level": {"over_the_film's_valence_edge_eV": 2.75, "share_on_the_guest": 0.6}, "film's_strain_energy_eV": 5.16, "atoms_within_3.6_Å_of_the_guest_xyz": "N -0.83 -0.72 -2.21; N 1.22 -1.68 1.34; N -0.96 -0.45 2.48; N 1.55 1.16 -1.93; N -2.36 -1.42 -0.08; N -1.27 1.55 -1.91; Si 0.13 0.78 -2.89; N 2.88 0.94 0.22; N 0.55 2.98 0.30; Si -0.04 -1.94 2.40; Si 2.00 2.28 0.99; Si -0.02 1.06 3.04; N 1.60 1.43 2.45; N 1.25 -2.45 -1.96; Si -2.24 0.22 -2.52; Si 3.08 0.53 -1.44; Si -0.34 -2.35 -2.50; N -3.24 0.67 1.23; Si -1.96 -3.00 -0.14; N -1.09 2.28 2.54"}, "highest_top": {"distance_from_the_lowest_site_Å": 5.2, "film's_bonds_changed_since_then": {"broken": {"Si–N": 2, "Si–Si": 1}, "made": {"Si–N": 2}}, "neighbours_Å": "N 2.19, N 2.31, N 2.50, N 2.53, Si 2.78, N 2.93, N 2.94", "guest's_Bader_charge_e": 1.87, "cell's_moment_μB": 0, "lowest_empty_level": {"over_the_film's_valence_edge_eV": 2.49, "share_on_the_guest": 0.31}, "film's_strain_energy_eV": 9.03, "atoms_within_3.6_Å_of_the_guest_xyz": "N 1.45 -1.49 0.67; N -1.80 -1.25 -0.75; N -1.45 1.52 -1.35; N -0.71 2.02 1.34; Si 2.46 -1.01 -0.72; Si -1.83 -0.20 -2.06; Si -2.09 1.81 0.27; Si 1.31 -0.96 2.26; N 2.07 0.10 -2.07; N -0.33 -0.44 2.89; N -0.41 -0.68 -2.87; N -3.15 0.50 0.68; N 2.33 0.41 2.34; Si -0.75 1.27 3.00; N 3.38 0.33 -0.16; Si -3.16 -1.22 0.21; Si -0.37 2.65 -2.11; N 0.75 3.26 -0.84; Si 0.93 0.23 -3.33"}, "hops": [{"top_eV": 6.65, "neighbours_at_the_top_Å": "N 2.24, N 2.32, Si 2.52, N 2.62, N 2.73, N 2.83, N 3.18", "next_site_eV": 4.47, "neighbours_there_Å": "N 2.27, N 2.31, N 2.46, N 2.51, N 2.52, Si 2.64, N 2.68", "guest_moves_Å": 3.0, "film's_largest_move_Å": 2.6, "lesser_sites_passed": 5}, {"neighbours_at_the_top_Å": "N 2.19, N 2.31, N 2.50, N 2.53, Si 2.78, N 2.93, N 2.94", "next_site_eV": 2.63, "neighbours_there_Å": "N 2.27, N 2.31, N 2.45, N 2.67, N 2.76, N 3.20, N 3.31", "guest_moves_Å": 5.2, "film's_largest_move_Å": 2.5, "lesser_sites_passed": 2}, {"top_eV": 8.23, "top_is": "the highest point of a pull or a band, as no saddle converged", "neighbours_at_the_top_Å": "N 2.23, N 2.42, N 2.46, N 2.53, N 2.55, N 2.56, Si 2.62, N 2.89, N 3.36", "next_site_eV": 3.68, "neighbours_there_Å": "N 2.28, N 2.33, N 2.33, N 2.70, N 2.77, Si 3.15, N 3.25", "guest_moves_Å": 0.1, "film's_largest_move_Å": 1.4}, {"top_eV": 6.67, "neighbours_at_the_top_Å": "N 2.30, N 2.50, N 2.50, N 2.52, N 2.68, N 2.88, N 3.30", "next_site_eV": 4.5, "neighbours_there_Å": "N 2.31, N 2.50, N 2.53, N 2.55, N 2.58, N 2.75, N 3.23, N 3.30", "guest_moves_Å": 0.5, "film's_largest_move_Å": 1.1, "lesser_sites_passed": 3}, {"top_eV": 5.79, "neighbours_at_the_top_Å": "N 2.31, N 2.31, N 2.57, N 2.59, N 2.70, N 3.04, N 3.27, N 3.27", "next_site_eV": 2.84, "neighbours_there_Å": "N 2.23, N 2.32, N 2.57, N 2.76, N 2.80, N 2.90, N 2.98, N 3.08, N 3.13", "guest_moves_Å": 0.7, "film's_largest_move_Å": 1.2, "lesser_sites_passed": 2}, {"top_eV": 5.38, "top_is": "the highest point of a pull or a band, as no saddle converged", "neighbours_at_the_top_Å": "N 2.36, N 2.40, N 2.45, N 2.60, N 2.61, N 2.65, N 2.76, N 3.00", "next_site_eV": 1.48, "neighbours_there_Å": "N 2.21, N 2.54, N 2.64, N 2.79, N 2.91, N 2.92, N 3.10, N 3.17, N 3.23", "guest_moves_Å": 5.3, "film's_largest_move_Å": 1.4, "lesser_sites_passed": 2}], "film's_bonds_changed_at_the_end": {"broken": {"Si–N": 4}, "made": {"Si–N": 2, "Si–Si": 1}}, "lasting_change_in_the_film_eV": 4.42}}, "cell 4": {"search": "10 paths that a learned potential proposed, 387 pulls (120 of them drawing together atoms of the film that had lost a bond) and 12 bands met 84 sites and 42 converged saddles, in 12,292 force calls, of which the last 7,180 gained little or nothing.", "barrier_eV": {"r²SCAN": 5.44, "r²SCAN+rVV10": 5.48, "PBEsol": 5.48, "HSE06": 5.47, "DD-PBE0": 5.47}, "r²SCAN": {"lowest_site": {"film's_bonds_changed": {"broken": {"Si–N": 2}, "made": {"Si–N": 2, "Si–Si": 1}}, "neighbours_Å": "N 2.28, N 2.58, N 2.71, N 2.85, N 2.88, N 3.02, N 3.03, N 3.10", "guest's_Bader_charge_e": 2.05, "cell's_moment_μB": 0, "lowest_empty_level": {"over_the_film's_valence_edge_eV": 2.38, "share_on_the_guest": 0.83}, "film's_strain_energy_eV": 4.15, "atoms_within_3.6_Å_of_the_guest_xyz": "N 0.91 -0.86 1.90; N 1.11 1.51 -1.77; N -0.48 2.07 1.70; N 2.11 -1.88 -0.34; N -2.69 0.84 0.59; Si 1.45 -2.32 1.21; N -0.25 -2.48 -1.71; N -1.18 2.64 -0.91; Si -1.83 2.38 0.63; N 2.62 1.61 0.42; Si -0.41 2.24 -2.41; Si 1.41 -2.39 -1.86; N -2.19 -0.93 -2.45; Si 1.91 2.75 -0.68; N -2.43 -2.50 -0.16; Si 2.21 0.44 -2.70; N 0.07 -3.38 0.99; Si -0.95 -3.40 -0.42; Si -0.83 1.28 3.23"}, "highest_top": {"distance_from_the_lowest_site_Å": 9.6, "film's_bonds_changed_since_then": {"broken": {"Si–N": 5}, "made": {"Si–N": 3}}, "neighbours_Å": "N 2.17, N 2.45, N 2.72, N 2.74, N 2.88, Si 2.90, N 2.94, N 3.03, N 3.09, N 3.35", "guest's_Bader_charge_e": 1.99, "cell's_moment_μB": 0, "lowest_empty_level": {"over_the_film's_valence_edge_eV": 2.49, "share_on_the_guest": 0.63}, "film's_strain_energy_eV": 8.46, "atoms_within_3.6_Å_of_the_guest_xyz": "N -1.39 1.63 -0.36; N -1.27 -1.98 -0.70; N 0.33 2.31 1.40; N 2.17 -0.06 1.67; N 1.22 -2.54 0.61; Si 1.14 1.14 2.41; Si 0.28 -2.78 -0.87; N 1.00 -1.81 -2.08; N -0.94 -0.29 -2.86; Si -0.51 2.99 0.04; N -0.39 0.56 3.02; Si 2.68 -1.51 0.82; Si -2.20 -1.19 -2.02; N -2.63 -1.31 1.62; Si -2.02 -2.56 0.80; Si -2.78 1.61 -1.25; Si -1.10 2.10 2.55; N -3.27 0.01 -1.50"}, "hops": [{"top_eV": 2.71, "neighbours_at_the_top_Å": "N 2.26, N 2.33, N 2.38, N 2.62, N 2.67, N 2.83", "next_site_eV": 0.62, "neighbours_there_Å": "N 2.51, N 2.60, N 2.62, N 2.67, N 2.69, N 2.78, N 3.16, N 3.23, N 3.33", "guest_moves_Å": 4.0, "film's_largest_move_Å": 0.6, "lesser_sites_passed": 1}, {"top_eV": 1.15, "top_is": "the highest point of a pull or a band, as no saddle converged", "neighbours_at_the_top_Å": "N 2.49, N 2.61, N 2.76, N 2.84, N 2.87, N 2.87, N 2.89, N 2.89, N 2.96, Si 3.07, N 3.07", "next_site_eV": 0.67, "neighbours_there_Å": "N 2.48, N 2.56, N 2.67, N 2.70, N 2.79, N 2.86, N 3.11, N 3.13, N 3.18, N 3.24", "guest_moves_Å": 0.1, "film's_largest_move_Å": 0.3}, {"top_eV": 1.18, "neighbours_at_the_top_Å": "N 2.52, N 2.66, N 2.71, N 2.76, N 2.87, N 2.90, N 3.02, N 3.02, N 3.02, N 3.07, N 3.07, Si 3.12", "next_site_eV": 0.84, "neighbours_there_Å": "N 2.51, N 2.67, N 2.71, N 2.74, N 2.82, N 2.92, N 2.97, N 3.04, N 3.05, N 3.05, N 3.09, Si 3.13, N 3.31", "guest_moves_Å": 0.6, "film's_largest_move_Å": 1.0}, {"top_eV": 5.44, "neighbours_at_the_top_Å": "N 2.17, N 2.45, N 2.72, N 2.74, N 2.88, Si 2.90, N 2.94, N 3.03, N 3.09, N 3.35", "next_site_eV": 0.0, "neighbours_there_Å": "N 2.28, N 2.58, N 2.71, N 2.85, N 2.88, N 3.02, N 3.03, N 3.10", "guest_moves_Å": 6.6, "film's_largest_move_Å": 1.0, "lesser_sites_passed": 4}], "film's_bonds_changed_at_the_end": "none", "lasting_change_in_the_film_eV": 0.0}}}, "doubts": ["Some of these results are doubtful; see the notes after them."], "notes_on_the_results": {"doubts": ["At the lowest site in cell 1, the guest binds to or undoes a flaw of the cell's own (N with 2 bonds, N with 4 bonds), which may hold some of the charge, and may be rarer in a real film.", "At the lowest site in cell 2, the guest binds to or undoes a flaw of the cell's own (N with 4 bonds, Si with 5 bonds), which may hold some of the charge, and may be rarer in a real film.", "At the lowest site in cell 3, the guest binds to or undoes a flaw of the cell's own (N with 2 bonds, N with 4 bonds), which may hold some of the charge, and may be rarer in a real film.", "In cell 3 the guest leaves the film damaged, so a lower way probably exists, which may be a collective one.", "At the lowest site in cell 4, the guest binds to or undoes a flaw of the cell's own (N with 2 bonds, N with 4 bonds), which may hold some of the charge, and may be rarer in a real film."]}, "run_times": ["further relaxations at one charge, in r²SCAN at the searches' cutoff, in our DFT code, 4 runs (113 atoms): 670 to 1,191 s each on 8 vCPUs (AMD EPYC).", "a stretch of the search for hops, in r²SCAN at the searches' cutoff, in our DFT code, 17 runs (113 atoms): 104 to 7,519 s each on 8 vCPUs (AMD EPYC).", "searches for saddles and their ends with a learned potential, and not DFT, 8 runs (113 atoms): 229 to 580 s each on one shared H100.", "saddles from proposed paths, in r²SCAN at the searches' cutoff, in our DFT code, 4 runs (113 atoms): 3,454 to 7,485 s each on 8 vCPUs (AMD EPYC).", "a stretch of the search for hops, in r²SCAN at the searches' cutoff, in our DFT code, 2 runs (113 atoms): 2,717 to 3,328 s each on 16 vCPUs (AMD EPYC).", "bands that could complete a lower chain, in r²SCAN at the searches' cutoff, in our DFT code, 4 runs (113 atoms): 33 to 113 s each on one H100.", "a stretch of the search for hops, in r²SCAN at the searches' cutoff, in our DFT code, 2 runs (113 atoms): 792 to 1,410 s each on one H100.", "single points in r²SCAN, with the search for lower states, in our DFT code, 16 runs (112 to 113 atoms): 50 to 1,173 s each on 8 vCPUs (AMD EPYC, AMD EPYC 9755, Intel Xeon, Intel Xeon 6975P-C).", "single points in r²SCAN, then r²SCAN+rVV10, then PBEsol, with the search for lower states, in our DFT code, 8 runs (113 atoms): 78 to 537 s each on 8 vCPUs (AMD EPYC, AMD EPYC 9755, Intel Xeon).", "single points in HSE06, then DD-PBE0, with the search for lower states, in our DFT code, 3 runs (113 atoms): 25 to 28 s each on one H100.", "relaxations of the film with the guest taken out, in r²SCAN at the searches' cutoff, in our DFT code, 4 runs (112 atoms): 198 to 416 s each on 4 vCPUs (AMD EPYC, AMD EPYC 9755, Intel Xeon).", "single points in HSE06, then DD-PBE0, with the search for lower states, in our DFT code, 3 runs (113 atoms): 21 to 22 s each on one H200.", "single points in HSE06, then DD-PBE0, with the search for lower states, in our DFT code, 2 runs (113 atoms): 267 to 1,042 s each on 16 vCPUs (AMD EPYC, Intel Xeon)."]}